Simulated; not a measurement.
{"step": "Ni(NO)* → Ni* + NO*", "face": "Ni₂Al₃(10-11)", "about": "Part of a network of reactions for the thermal atomic layer deposition of Ni2Al3 on itself. The slab was cut from the crystal at rev-vdW-DF2's lattice (a = 4.023, c = 4.895 Å), and is 8.5 Å thick, with its lowest 56% of atoms held and Al outermost. In rev-vdW-DF2 it had the lowest surface energy of 27 endings of 9 low-index faces that aren't polar, each in its smallest cell, at chemical potentials midway between those of the film's equilibria with its two neighbouring solids. In rev-vdW-DF2's tests of this slab with Cl, CO and an adatom, a finer k-mesh than the energies' moved an energy of adsorption by up to 0.01 eV (0.9%), a wider cell (where the site was the same) by 0.01 eV (0.9%), and more held layers by 0.04 eV (2.9%), where the percentages are of those energies' mean size.", "method": "Plane-wave PAW DFT in our DFT code. rev-vdW-DF2 made the structures and vibrations, from starts that learned potentials proposed, and r²SCAN+rVV10, optB88-vdW and RPBE are single points on those structures. optB88-vdW is close kin to rev-vdW-DF2, so their agreement shows little, and RPBE has no dispersion, so it binds large fragments too weakly. A star marks what is adsorbed. Each fragment is alone in its cell on a clean face, where a film that grows is crowded and rough. Energies are electronic, with no zero-point energy unless they say so. The slab is Al60Ni30, with its lowest 50 atoms held, in a cell of 1.21 nm² by 22.5 Å, with a dipole correction. Its k-mesh is 2×2 shifted for structures and 3×3 for energies, which are extrapolated from a Gaussian smearing of 0.2 eV. Each energy had a search for lower electronic states. rev-vdW-DF2's also tested for a magnet, and the other methods have spin only where it found one. Wavenumbers are with the slab held still, so by the reduced mass the stretch of a bond to one of its atoms is too low, by up to about half where that atom is much the lighter. Reactants and products are each at their lowest found, and apart, from runs that aren't among those timed here. Atoms count as bonded within 1.22 times the sum of their covalent radii plus 0.1 Å, and hollows of different stacking aren't told apart.", "search": "The learned potential PET-MAD began 18 scans and 40 guesses with the bonds half made, and refined the lowest, which it also tried at 24 other places. Another learned potential climbed from 32 copies of the lowest tops. DFT tried 1 of the lowest paths, and a lower one may exist. Moves between sites and conformers are taken to be faster than the step. One calculator jumped between all these structures, which is the likely cause of any warning on its trajectory's energy.", "known_errors": ["Against 15 barriers of small molecules on Ru, Rh, Ir and NiAl, derived from measurements (three are those of functionals that match molecular beams, one of them RPBE), the mean absolute error was 0.41 eV (46% of the mean size) in rev-vdW-DF2, 0.50 (55%) in r²SCAN+rVV10, 0.35 (39%) in optB88-vdW and 0.16 (18%) in RPBE. On average rev-vdW-DF2 put the 7 from the gas 0.56 eV (77%) too low, the 5 splittings on the surface 0.29 eV (31%) too low and the 3 recombinations 0.28 eV (22%) too high. In rev-vdW-DF2, 29 differences between them of over 0.2 eV (0.87 on average) were 58% off, and 86% had the right sign. So rev-vdW-DF2 missed our pass mark (0.2 eV and 25%, with differences under 50% off and 85% right in sign). RPBE met it. Trends between faces are barely tested. No measured case had a halogen, a precursor or a large ligand, or was on Mo or a silicide.", "In all 26 whole reactions that were checked against tabulated enthalpies (of metal halides, carbonyls and RuO₄), all four methods put the way from the gaseous precursor to the film too far uphill, by a mean 1.6 to 1.9 eV a molecule (47% to 57% of the mean size). Their spread doesn't show this error, and how it's shared among the steps is unknown.", "A random 162 steps were searched again on PET-MAD alone, about three times as hard and from another seed. In rev-vdW-DF2 its top was over 0.1 eV lower (about 14% of a typical barrier) in 24, and that much higher in 11. Only 10 of the lower ones were converged saddles that lead to the products, and those were at most 0.5 eV lower.", "As a test of the program alone, VASP made r²SCAN+rVV10 single points on the same structures for 1099 steps of smaller fragments without spin. Its barriers differed from our DFT code's by a mean 0.004 eV (0.6% of their mean size), and by at most 0.03."], "outcome": "The top is a saddle that was converged on DFT's forces, with a negative curvature along its mode. DFT relaxations from its two sides gave the structures before and after it. Those could stop at 0.05 eV/Å, so either may be a shelf and no true minimum.", "top_above_the_reactants_eV": {"rev-vdW-DF2": 0.25, "r²SCAN+rVV10": 0.3, "optB88-vdW": 0.22, "RPBE": 0.3, "range": "0.08 eV, 30% of their mean size (0.08 eV without RPBE)"}, "reaction_energy_eV": {"rev-vdW-DF2": -1.05, "r²SCAN+rVV10": -1.08, "optB88-vdW": -1.13, "RPBE": -0.99, "range": "0.14 eV, 13% of their mean size (0.08 eV without RPBE)", "signs": "agree"}, "rates": {"about": "By transition-state theory, at kT/h over the highest in free energy of the top and the two sides, with no tunnelling, diffusion or count of equivalent paths. Where two fragments meet, a constant is per site, and is to be multiplied by both coverages. The adsorbate's atoms vibrate harmonically on a rigid slab, with imaginary modes and those under 50 cm⁻¹ raised to that, which understates the entropy of what is loosely bound.", "°C": [200, 300, 400], "forward": {"rev-vdW-DF2_zero_point_change_to_the_top_eV": -0.01, "rev-vdW-DF2_prefactor_over_the_top_at_300_°C_per_s": "5.9e+12", "log10_rate_constant_per_s": {"rev-vdW-DF2": [10.3, 10.7, 11.0], "r²SCAN+rVV10": [9.7, 10.2, 10.6], "optB88-vdW": [10.5, 10.9, 11.2], "RPBE": [9.7, 10.3, 10.7], "range": [0.8, 0.7, 0.6], "range_without_RPBE": [0.8, 0.7, 0.6]}}, "backward": {"rev-vdW-DF2_zero_point_change_to_the_top_eV": -0.03, "rev-vdW-DF2_prefactor_over_the_top_at_300_°C_per_s": "1.0e+13", "log10_rate_constant_per_s": {"rev-vdW-DF2": [-0.5, 1.9, 3.6], "r²SCAN+rVV10": [-1.4, 1.2, 3.0], "optB88-vdW": [-1.1, 1.4, 3.2], "RPBE": [-0.4, 2.0, 3.7], "range": [1.0, 0.8, 0.7], "range_without_RPBE": [0.9, 0.7, 0.6]}}}, "in_rev-vdW-DF2": {"apart": {"Ni(NO)*": "Ni to 4 Al and 1 Ni; N to 3 Al; O to 1 Al", "Ni*": "Ni to 4 Al", "NO*": "N to 2 Al; O to 2 Al"}, "along_the_path": {"before": {"eV_against_the_top_on_the_structures_mesh": -0.15, "parting_Ni1–O3_Å": 2.03, "bonded": "Ni to 4 Al and 1 Ni; N to 4 Al; O to 1 Al"}, "top": {"eV_against_the_top_on_the_structures_mesh": 0.0, "parting_Ni1–O3_Å": 2.6, "bonded": "Ni to 4 Al and 1 Ni; N to 4 Al; O to 1 Al"}, "after": {"eV_against_the_top_on_the_structures_mesh": -0.56, "parting_Ni1–O3_Å": 3.2, "bonded": "Ni to 4 Al and 1 Ni; N to 2 Al; O to 2 Al"}}, "at_the_top": {"bonds_to_the_slab_Å": {"Ni1–Al(s)": [2.35, 2.35, 2.44, 2.46], "Ni1–Ni(s)": [2.62], "N2–Al(s)": [1.92, 1.93, 1.98, 2.35], "O3–Al(s)": [1.88]}, "own_bonds_Å": {"N2–O3": 1.54}, "bader_charge_e": -3.84, "bader_charges_e": {"Ni1": -1.3, "N2": -1.61, "O3": -0.93}, "work_function_eV": {"clean": 3.87, "with_it": 4.14}, "d_band_centre_of_the_bonded_atoms_when_clean_eV": -2.25, "largest_move_of_a_slab_atom_Å": 0.29, "wavenumbers_cm-1": "185i 144 148 180 259 323 437 519 699", "structure_Å": "Ni1 0.00 0.00 1.33; N2 0.81 -2.88 0.57; O3 -0.31 -2.57 1.57; Ni(s) -0.02 0.00 -1.28; Al(s) -1.21 -1.77 0.12; Al(s) 1.60 -1.23 -0.05; Al(s) -1.78 0.93 0.11; Al(s) 1.03 1.75 0.16; Al(s) 2.43 -3.91 0.06; Al(s) -0.24 -4.32 -0.14"}}, "notes_on_the_results": {"doubts": ["Ni(NO)* has a ligand that touches its Ni only by another atom than the usual N, which is 3.09 Å away."]}, "run_times": ["a search for a fragment's poses with the learned potential PET-MAD (93 atoms): 645 s on 16 vCPUs (AMD EPYC).", "a search for a step's saddles with the learned potential PET-MAD (93 atoms): 1,528 s on 16 vCPUs (Intel Xeon).", "rev-vdW-DF2 search for a saddle and its ends in our DFT code, with the learned potential PET-MAD choosing the steps, 2 runs (93 atoms): 426 to 936 s each on 16 vCPUs (AMD EPYC, Intel Xeon).", "rev-vdW-DF2 relaxation of a slab in our DFT code (90 atoms): 31 s on 16 vCPUs (AMD EPYC).", "rev-vdW-DF2 single point on a slab in our DFT code, with a search for lower electronic states, 3 runs (90 to 93 atoms): 27 to 592 s each on 16 vCPUs (AMD EPYC, Intel Xeon).", "r²SCAN+rVV10 single point on a slab in our DFT code, with a search for lower electronic states, 2 runs (90 to 93 atoms): 115 to 131 s each on 16 vCPUs (AMD EPYC).", "optB88-vdW single point on a slab in our DFT code, with a search for lower electronic states, 2 runs (90 to 93 atoms): 38 to 136 s each on 16 vCPUs (AMD EPYC, Intel Xeon).", "RPBE single point on a slab in our DFT code, with a search for lower electronic states, 2 runs (90 to 93 atoms): 39 to 62 s each on 16 vCPUs (AMD EPYC, Intel Xeon).", "searches for saddles and their ends with a learned potential, and not DFT (93 atoms): 18 s on one shared H100.", "rev-vdW-DF2 force constants of an adsorbate by finite differences in our DFT code (93 atoms): 454 s on 16 vCPUs (Intel Xeon)."]}